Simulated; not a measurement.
{"formula": "Bi2O3", "space_group": "P2_1/c", "property": "point defect", "of": {"defect": "S on O's site", "site": ["O", "4e", 0.0712, 0.1324, 0.825]}, "method": {"name": "HSE06 supercell at one k-point, with the atoms held where r²SCAN left them after a search in PBEsol, and corrected for its size", "program": "VASP 6.6.1, with our DFT code for the band gap and the permittivities, and pydefect 0.10.1 for the correction"}, "notes": ["An electron that might trap itself beside it wasn't sought. Only the nearest neighbours are listed, so longer bonds may be left out.", "In such a compound of Bi, HSE06's gap may be too wide as well as too narrow, and the levels' depths err with it.", "The remaining notes are on the crystal's structure and ground state.", "With spin–orbit coupling a gap in r²SCAN is usually too narrow, so it needn't be nearer the real one than the gap without."], "caution": "Some of these results are doubtful; see the notes after them.", "structure": {"cell": {"a": 9.309, "b": 7.342, "c": 10.114, "beta": 102.54}, "sites": [["Bi", "4e", 0.073, 0.1275, 0.1643], ["Bi", "4e", 0.2103, 0.5943, 0.0732], ["Bi", "4e", 0.2909, 0.1152, 0.9335], ["Bi", "4e", 0.4149, 0.5958, 0.8189], ["O", "4e", 0.0712, 0.1324, 0.825], ["O", "4e", 0.2163, 0.5614, 0.5748], ["O", "4e", 0.2217, 0.0466, 0.3434], ["O", "4e", 0.2683, 0.1966, 0.6136], ["O", "4e", 0.3068, 0.6419, 0.2838], ["O", "4e", 0.4187, 0.6481, 0.0304]], "relaxed_in": "r²SCAN", "starting_structure": "a calculated one from the Materials Project"}, "values": {"host_band_gap_eV": 3.34, "stable_charges": null, "transition_levels": [{"charges": "+3/+2", "above_valence_band_eV": 0.78, "below_conduction_band_eV": 2.56}, {"charges": "+2/0", "above_valence_band_eV": 0.97, "below_conduction_band_eV": 2.36}, {"charges": "0/-2", "above_valence_band_eV": null, "below_conduction_band_eV": null}]}, "ground_state": {"method": "r²SCAN", "program": "our DFT code", "energy_above_hull_meV_per_atom": 10, "magnetic_order": "none"}, "notes_on_the_results": {"notes": ["Charges from +4 to −2 were calculated, in a supercell of 80 atoms whose images lie 11.9 Å apart. There, at one mean-value k-point, away from Γ, VASP relaxed 26 defect structures with PBEsol, and then, with r²SCAN, the best at each charge that the defect held. A relaxation stops, often at its first step in the second functional, once it is predicted to gain under 4 meV more in the first or 8 meV in the second, and that gain is counted. One that runs out of steps may have up to 50 meV left. The size correction (after Kumagai and Oba) uses a static permittivity of 22 to 86 by axis. Of three sites it is on the one that is lowest at a charge of 0, by 0.38 and 0.48 eV in PBEsol. Its other charges were started only there, and on another site its levels may differ. Of the six sites that O has, only three were calculated.", "VASP then ran HSE06 on eight of the defect's structures and on the perfect cell, with the atoms held. Those are the states that were stable in r²SCAN or might become so, and the hybrid hasn't tested any other charge. The valence-band top is the perfect cell's highest level, moved by r²SCAN's step from its k-point to the true top, and the gap of 3.3 eV is HSE06's by our DFT code. These values leave out spin–orbit coupling, which narrows the ground state's gap by 0.24 eV.", "The study in r²SCAN has these doubts. At a charge of −2, but for the move of the conduction-band bottom to HSE06's, electrons are bound hardly more deeply than in the perfect crystal, if at all, and may lie on the host. So that charge isn't counted. Whether a charge more negative than 0 is stable isn't known, since that turns on an energy that this method can't give. The hybrid ran only on its structures, so a level beside a charge of −2 isn't settled here either.", "As the Fermi level rises through the gap, the defect's charge seems to go from +3 to +2, then 0, then −2. (+3/+2) lies 0.78 eV above the valence-band top and 2.56 eV below the conduction-band bottom. (+2/0) lies 0.97 eV above the valence-band top and 2.36 eV below the conduction-band bottom. It takes more than one electron at once (negative U), and there the charge +1 lies 0.47 eV higher. (0/−2) isn't settled, and came out 2.88 eV above the valence-band top and 0.45 eV below the conduction-band bottom. It takes more than one electron at once (negative U), and there the charge −1 lies 0.33 eV higher.", "Counting from the valence-band top, the study from r²SCAN's energies, in the same gap, has (+4/+3) at 0.05 eV; (+3/+2) at 0.81 eV; (+2/0) at 0.89 eV; (0/−2) at 2.83 eV. Not all of that study's levels are settled.", "At a charge of 0, it has 3 Bi at 2.53 to 2.72 Å and 2 O at 2.87 to 3.02 Å, where O had 3 Bi at 2.10 to 2.40 Å and 2 O at 2.73 to 3.10 Å, and lies 0.4 Å off the site. At a charge of −2, it has 4 Bi at 2.56 to 3.00 Å, where O had 3 Bi at 2.10 to 2.40 Å, and lies 0.6 Å off the site, and one O atom has moved 1.4 Å towards the defect's site. At a charge of +2, it has 1 O at 1.67 Å, where O had 3 Bi at 2.10 to 2.40 Å (of which 3 Bi are now 2.58 to 3.34 Å away), and lies 0.7 Å off the site, and 2 Bi atoms have moved 0.6 to 0.7 Å away from the defect's site. At a charge of +3, with one unpaired electron and 78% of the atoms' spin on one S and one O, it has 1 O at 1.60 Å, where O had 3 Bi at 2.10 to 2.40 Å (of which 3 Bi are now 2.68 to 3.66 Å away), and lies 1.2 Å off the site, and one Bi atom has moved 1.1 Å away from the defect's site.", "At a charge of +3, HSE06 leaves a force of 0.7 eV/Å, net of any in the perfect cell, on an atom, so that state might gain up to some tenths of an eV by relaxing.", "The remaining notes are on the crystal's structure and ground state.", "The crystal lies 10 meV per atom above another structure of this formula, a measured one (COD 1526458) in space group P2_1/c too but with its atoms arranged differently.", "The ground state's band edges weren't searched for again with spin–orbit coupling, so its gap with that may be too wide.", "Without spin–orbit coupling, a wide gap in r²SCAN of an oxide of Bi is typically within about 10% of the measured edge of absorption."], "on_the_method": {"known_error": "This sort of defect wasn't checked systematically, but donors' levels deeper than 0.1 eV were 0.3 eV from measured ones on average, and anion vacancies' 0.5 eV."}}, "run_times": {"this_property": ["Our DFT code, r²SCAN single point, 2 runs (40 atoms): 8 s (18 k-points) and 15 s (60 k-points) on 16 vCPUs (AMD EPYC).", "Our DFT code, HSE06 single point with band energies (40 atoms, 18 k-points, bands at 3 k-points): 5.5 min on 32 vCPUs (AMD EPYC).", "Our DFT code, r²SCAN single point with band energies (40 atoms, 36 k-points, bands at 4 k-points): 13 s on 16 vCPUs (AMD EPYC).", "Our DFT code, r²SCAN DFPT Γ-point phonons, permittivity and Born charges with their ground state (40 atoms, 24 k-points, further k-points of its own for the field's response): 4.1 min on 16 vCPUs (AMD EPYC).", "Our DFT code, r²SCAN DFPT Γ-point phonons with their ground state (40 atoms, 90 k-points): 15 min on 16 vCPUs (AMD EPYC).", "pydefect, finite-size charge corrections, 38 runs: 2 to 7 s each on 4 vCPUs (AMD EPYC), summing to 1.9 min.", "Its runs, timed or not, include those on the perfect crystal, and the semilocal search for the defect's structures."]}}